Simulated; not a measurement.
{"formula": "RbMgF3", "space_group": "Pm-3m", "property": "band gap", "method": {"name": "HSE06, without phonons or spin–orbit coupling, but for the values that name the coupling", "program": "dft"}, "structure": {"cell": {"a": 4.06}, "sites": [["Rb", "1a", 0, 0, 0], ["Mg", "1b", 0.5, 0.5, 0.5], ["F", "3c", 0, 0.5, 0.5]], "relaxed_in": "r²SCAN", "starting_structure": "a calculated one from the Materials Project"}, "values": {"band_gap_eV": 9.61, "gap_type": "indirect", "valence_top_at": "R", "conduction_bottom_at": "Γ", "least_direct_gap_eV": 9.73, "least_direct_gap_at": "Γ", "band_gap_with_spin_orbit_eV": 9.6}, "ground_state": {"method": "r²SCAN", "program": "dft", "energy_above_hull_meV_per_atom": 0, "band_gap_eV": 8.32, "magnetic_order": "none"}, "notes_on_the_results": {"notes": ["The gap with spin–orbit coupling is HSE06's, less the 0.01 eV that the coupling takes from the gap in r²SCAN on this structure."], "on_the_method": {"known_error": "In our tests on 19 halides to which it gave over 6 eV, HSE06 was 2 eV narrower than the measured gap on average."}}, "run_times": {"this_property": ["HSE06 single point with band energies (5 atoms, 5×5×5 k-mesh, bands at 2 k-points): 7 s on 16 vCPUs (AMD EPYC).", "r²SCAN+SOC single point with band energies (5 atoms, 128 k-points, with a search for the band edges over many further k-points): 7 s on 4 vCPUs (AMD EPYC).", "Together these used 2.3 vCPU-minutes.", "Of these, the runs added for a study of the band edges with spin–orbit coupling (methods run: r²SCAN+SOC) used 28 vCPU-seconds.", "A calculation may also rest on runs that weren't added for it."]}}